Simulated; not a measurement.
{"formula": "Ca3SnBi4", "space_group": "Pmn2_1", "property": "Bader charges", "method": {"name": "r²SCAN+rVV10, with Bader's analysis of the density", "program": "our DFT code", "known_error": "In our tests on over 100 crystals, our DFT code's and VASP's mean charges of an element differed by 0.01 e in the median, and by about 0.3 e at most, in perchlorates, where our DFT code's match a calculation with all the electrons."}, "notes": ["Sites are numbered by element in the order of the structure's list, and are given only where an element's atoms differ by 0.05 e or more.", "A Bader charge is not an oxidation state: in a salt it's usually smaller, and in an alloy it also counts how the atoms share the space.", "Our own script averages the atoms' charges, and gives any maximum of the density on a bond between two like atoms of a non-metal or metalloid to those atoms.", "Electrons between the atoms, as in an electride, count as an atom's unless the density has a maximum there.", "The values leave out spin–orbit coupling."], "structure": {"cell": {"a": 10.98, "b": 6.673, "c": 6.609}, "sites": [["Ca", "2a", 0, 0.0253, 0], ["Ca", "4b", 0.2411, 0.6374, 0.2467], ["Sn", "2a", 0, 0.9671, 0.4829], ["Bi", "2a", 0, 0.4188, 0.4765], ["Bi", "2a", 0, 0.5147, 0.9863], ["Bi", "4b", 0.231, 0.8738, 0.7207]], "relaxed_in": "r²SCAN+rVV10", "starting_structure": "a calculated one from the Alexandria database"}, "values": {"mean_charges_e": {"Ca": 1.36, "Sn": -0.29, "Bi": -0.95}, "charges_of_unlike_sites_e": {"Bi1": -0.76, "Bi2": -1.18, "Bi3": -0.92}, "mean_basin_volumes_Å3": {"Ca": 15.5, "Sn": 31.9, "Bi": 40.9}}, "ground_state": {"method": "r²SCAN+rVV10", "program": "our DFT code", "energy_above_hull_meV_per_atom": 56, "magnetic_order": "none"}, "run_times": {"this_property": ["Our DFT code, r²SCAN+rVV10 single point with Bader charges (16 atoms, 192 k-points): 53 s on 16 vCPUs (Intel Xeon)."]}}